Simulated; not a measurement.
{"formula": "Ir2CrAl", "space_group": "P4/mmm", "property": "magnetic ground state among collinear orders", "method": {"name": "r²SCAN", "program": "dft", "known_error": "On metals of V to Ni other than oxides and halides in our tests, it told rightly whether a magnet has a net moment or is an antiferromagnet in 82 of 96, made strong magnets' net moments 14% too large on average, and gave moments to 13 of 22 that have no magnetic order. Its competing phases and elements may have used any of our builds. Put on one zero, their energies agreed within 0.13 meV per atom in nine of ten, but about one magnetic run in fifty ended in another state."}, "notes": ["The moments are spins alone, and a site's is that within a sphere whose radius is about 0.4 of its atom's shortest bond.", "The values with spin–orbit coupling rest on a further run, with no atom moved and the spins started along c. All the others leave it out.", "r²SCAN puts the magnetic metals Cr, Fe and Co too low in energy beside many of their compounds, so one that has been made can seem unstable, most of all where that element is among its competing phases.", "Plain r²SCAN's moments in the antiferromagnetic metals that we tested were about right where the measured ones are large, but 1 to 2 μB too high where those are about 2 μB or less. Plain r²SCAN also gives moments, small or large, to many metals that have no magnetic order."], "caution": "Some of these results are doubtful; see the notes after them.", "structure": {"cell": {"a": 2.847, "c": 6.69}, "sites": [["Ir", "2g", 0, 0, 0.2599], ["Cr", "1c", 0.5, 0.5, 0], ["Al", "1d", 0.5, 0.5, 0.5]], "relaxed_in": "r²SCAN", "starting_structure": "a calculated one from the Alexandria database"}, "values": {"magnetic_order": "antiferromagnetic", "kind_of_order_is_decided_in_this_method": true, "net_moment_μB_per_formula_unit": 0.0, "site_moments_μB": {"Cr": [2.5, -2.5]}, "with_spin_orbit": {"sizes_of_spin_moments_μB": {"Cr": 2.49}}, "without_it_on_the_same_k_points": {"sizes_of_spin_moments_μB": {"Cr": 2.48}}, "list_of_orders": [{"order": "the ground state's order (spins opposed in all of the Cr–Cr pairs at 2.86 Å, none at 4.04 Å and all at 6.67 Å)", "energy_meV_per_magnetic_atom": -295}, {"order": "spins opposed in all of the Cr–Cr pairs at 2.86 Å, none at 4.04 Å and none at 6.67 Å", "energy_meV_per_magnetic_atom": -248}, {"order": "spins opposed in half of the Cr–Cr pairs at 2.86 Å, half at 4.04 Å and none at 6.67 Å", "energy_meV_per_magnetic_atom": -186}, {"order": "spins opposed in half of the Cr–Cr pairs at 2.86 Å, all at 4.04 Å and all at 6.67 Å", "energy_meV_per_magnetic_atom": -161}, {"order": "parallel spins", "energy_meV_per_magnetic_atom": 0}]}, "ground_state": {"method": "r²SCAN", "program": "dft", "energy_above_hull_meV_per_atom": 18}, "notes_on_the_results": {"notes": ["By their coarse meshes of k-points, the list's energies can be several meV off.", "Spins are opposed in all of the Cr–Cr pairs at 2.85 Å and in none at 4.03 Å. The spins form alternating (111) layers, 1.9 Å apart.", "This is the lowest state found from eight collinear starts. The list's distances and energies, per Cr, are from rougher runs with fewer k-points, on the structure relaxed from parallel spins. With the two compared states relaxed and with the full k-points, this state lies 301 meV per Cr below parallel spins. The list leaves out further states, from −129 up."]}}